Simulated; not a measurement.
{"formula": "La6P5", "space_group": "C2/m", "property": "electric field gradients and quadrupole couplings", "method": {"name": "r²SCAN+rVV10", "program": "dft", "known_error": "In our tests on 74 crystals, none a known magnet or with a U, 83 quadrupole couplings lay typically 10% from the measured ones, but small ones can be far off, and in four salts with nearly degenerate d orbitals Fe's Mössbauer splittings were mostly 1.6 to 3 times too large."}, "notes": ["The gradients are for atoms at rest. Vzz is the tensor's principal value of largest size. A coupling is the size of eQVzz/h, for the isotope's tabulated quadrupole moment Q (Stone, IAEA, INDC(NDS)-0833, 2021). A site's number counts its element's sites in the structure's order.", "The gradients are those of the magnetic state, whose order, uneven filling of the orbitals or slight distortion can give a site a gradient or an asymmetry that the structure's symmetry forbids. Where it makes a site's atoms differ, the largest is given. An NQR line leaves out the hyperfine field of that order, which would split it.", "The remaining notes are on the crystal's structure and ground state.", "r²SCAN+rVV10 can give a metal moments that are too large, or that the real one lacks, and can choose the wrong order."], "caution": "Some of these results are doubtful; see the notes after them.", "structure": {"cell": {"a": 7.364, "b": 12.74, "c": 7.364, "beta": 109.51}, "sites": [["La", "4i", 0.2402, 0, 0.7585], ["La", "8j", 0.2421, 0.1727, 0.2449], ["P", "2a", 0, 0, 0], ["P", "4g", 0, 0.334, 0], ["P", "4h", 0, 0.1666, 0.5]], "relaxed_in": "r²SCAN+rVV10", "starting_structure": "a calculated one from the Alexandria database"}, "values": {"sites": {"La1": {"Vzz_1e21_V_per_m2": 13.7, "asymmetry": 0.04, "Vzz_axis": "towards a neighbouring P", "isotope": "139La", "quadrupole_coupling_size_MHz": 68.0, "highest_NQR_line_MHz": 14.6}, "La2": {"Vzz_1e21_V_per_m2": 13.9, "asymmetry": 0.02, "Vzz_axis": "towards a neighbouring P", "isotope": "139La", "quadrupole_coupling_size_MHz": 69.5, "highest_NQR_line_MHz": 14.9}, "P1": {"Vzz_1e21_V_per_m2": 1.16, "asymmetry": 0.84}, "P2": {"Vzz_1e21_V_per_m2": 0.74, "asymmetry": 0.47}, "P3": {"Vzz_1e21_V_per_m2": -0.65, "asymmetry": 0.12}}}, "ground_state": {"method": "r²SCAN+rVV10", "program": "dft", "energy_above_hull_meV_per_atom": 0, "magnetic_order": "ferromagnetic", "kind_of_order_is_decided_in_this_method": false}, "notes_on_the_results": {"notes": ["At P1, P2 and P3, a coarser mesh of k-points may change the gradient by up to a quarter, or by 0.04 × 10²¹ V/m² where it is small.", "Where the asymmetry is near 1, Vzz's sign and axis say little.", "The remaining notes are on the crystal's structure and ground state.", "The magnetic order is undecided, since a rougher run with opposed spins, which are slight within the atomic spheres, ended near or below parallel spins and wasn't followed up."]}, "run_times": {"this_property": ["r²SCAN+rVV10 single point with electric field gradients, 2 runs (11 atoms, spin-polarised): 51 s (256 k-points) and 80 s (576 k-points) on 16 vCPUs (AMD EPYC)."]}}